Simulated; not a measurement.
{"material": "amorphous SiO₂/largely crystalline HfO₂ with an oxide layer of 75% Zr and 25% Ca", "family": "dipole layers between amorphous silica and largely crystalline hafnia", "design": {"dopant": "Zr", "codopant": "Ca", "share": 25}, "added_cations_1e14_per_cm2": {"Ca": 1.81, "Zr": 5.44}, "method": "Learned potentials made this structure. NEP89 quenched the two films, and PET-MAD relaxed them, and then, with every mass set to 25 u, melted the middle of the stack at 5000 K, held it at 3200 K for 4.5 ps, cooled it to 1400 K in 9 ps and then to 100 K, and relaxed it. r²SCAN at 500 eV (PAW, Γ point, dipole correction) then relaxed it for up to 12 steps, towards 0.12 eV/Å. Atoms tagged 0 stayed where the potentials put them, and those tagged 2 moved as one body. The undoped stacks' and crystalline oxides' values were calculated beforehand in the DFT code, with the same PAW files. A threshold shift is the vacuum step of a blank, which is the same stack with a layer of HfO₂, less this stack's.", "check_against_measurements": "This method missed its check: for six elements, differences between mean shifts were 0.32 V off, where 0.25 was allowed and predicting no change gives 0.44. That supports a large change's direction, and not its size. The other quantities are unchecked. No measured shift was compared for Ca. No measured shift was compared for Zr.", "limits": "There is no silicon channel, gate metal or fixed charge, and the layer was put at the interface by hand. The potentials have no explicit long-range electrostatics. PET-MAD's energies favour large dipoles more than r²SCAN's do, so it probably exaggerates differences between layers. The slab's free faces can set its gap. The melt's height is fixed by an assumed volume for each oxide, which the added thickness mostly repeats.", "note": "This is one small glass. Its step scatters from glass to glass by 0.6 to 1.2 V, depending on the layer, so only the mean of many is a prediction. A state's shares are as the DFT code divides it among the atoms, and another division would give other shares.", "zero_of_the_shifts": "The blank only adds HfO₂ to HfO₂, which should shift nothing, yet its vacuum step lies 0.26 ± 0.05 V from that of the stack with no layer, for an unknown cause. So the zero of these shifts is unsure by about that much, and those from the blank were mostly more negative than the measured ones.", "threshold_shift_of_all_cells_V": {"mean": -0.308, "standard_error": 0.065, "cells": 126, "mean_from_the_stack_with_no_layer": -0.053}, "r2SCAN": {"vacuum_step_hafnia_less_silica_eV": -1.025, "slab_gap_eV": 3.975, "highest_filled_state_shares": {"O": 0.95, "Si": 0.0, "Hf": 0.04, "Ca": 0.0, "Zr": 0.0}, "lowest_empty_state_shares": {"O": 0.33, "Si": 0.01, "Hf": 0.06, "Ca": 0.0, "Zr": 0.6}, "threshold_shift_V": -0.83, "largest_force_left_eV_per_angstrom": 0.113, "dopants": {"Ca": {"effective_coordination_number": 5.66, "oxygen_bond_angstrom": 2.316, "share_of_its_oxygens_on_Si": 0.2, "share_of_its_oxygens_on_Hf": 0.9}, "Zr": {"effective_coordination_number": 4.36, "oxygen_bond_angstrom": 2.023, "share_of_its_oxygens_on_Si": 0.5, "share_of_its_oxygens_on_Hf": 0.46}}, "Si_O_Si_bridges": 41, "oxygens_on_one_Si": 14, "O_O_bonds": 0}, "structure_from_the_learned_potentials": {"cell_angstrom": [10.5, 10.5, 29.0], "elements": "O O O O O O O O O O Si O O Si O Si O Si Si Si O O Si O Si Si O O O O O O O O O Si Si Si Si O O O O Si Si Si Si O O O O O O Si O Si Si Si O Si Si O O O Si O O O O O O O Hf O O Hf O O O Hf Hf O Hf O Hf Hf Hf Hf O Hf O O Hf O O O Hf Hf Hf O O O O O O O O O O O O Hf Hf O Hf Hf O O O Hf O O Hf O O O O O Hf O O O O O O Hf O O Hf O O O O Hf O Ca O Zr O Zr Zr O O Zr O O O O O O Ca O O Zr Zr O", "tags": "0000001010011001100101110011100000010111111100110101001010111010101111111112112222111122112121221122222111122212112212111111212121221221221122221111111111111111111111", "positions_angstrom": [[5.554, 1.892, 6.197], [6.562, 4.452, 5.689], [10.26, 9.547, 7.635], [0.335, 1.472, 8.753], [4.855, 10.169, 7.562], [3.696, 0.195, 5.221], [0.184, 7.026, 12.921], [0.95, 10.071, 5.308], [0.788, 3.936, 16.296], [6.982, 8.707, 7.663], [5.445, 3.518, 6.491], [2.817, 7.96, 13.022], [6.174, 9.293, 9.896], [2.313, 3.588, 6.125], [0.058, 5.784, 7.9], [3.463, 7.574, 9.612], [6.892, 4.909, 12.944], [0.138, 5.9, 6.286], [1.889, 1.726, 8.357], [7.331, 5.874, 11.681], [4.656, 7.613, 8.467], [10.123, 7.329, 10.131], [3.592, 6.6, 12.567], [7.989, 3.437, 9.157], [2.177, 0.62, 5.681], [10.296, 10.442, 8.963], [8.7, 4.772, 14.727], [2.634, 0.157, 12.009], [9.469, 2.585, 11.075], [8.821, 9.131, 5.604], [3.919, 3.954, 6.034], [5.776, 3.847, 8.081], [0.394, 7.495, 5.936], [2.238, 0.575, 7.29], [6.264, 9.827, 5.421], [6.556, 8.928, 11.419], [7.304, 8.705, 6.049], [2.333, 10.39, 10.462], [0.686, 6.346, 9.28], [1.905, 6.066, 15.427], [8.78, 0.55, 9.415], [6.601, 5.413, 10.307], [3.817, 6.684, 10.938], [7.06, 4.988, 14.614], [7.601, 5.665, 6.131], [6.919, 4.729, 8.885], [8.341, 2.064, 10.003], [5.665, 9.012, 14.851], [7.612, 5.646, 7.754], [4.353, 7.108, 15.996], [9.173, 5.46, 5.685], [7.464, 10.067, 12.127], [2.057, 3.175, 7.673], [10.387, 9.056, 6.092], [0.795, 9.899, 10.125], [5.102, 0.3, 6.077], [5.477, 7.4, 14.822], [5.566, 8.991, 8.427], [2.124, 6.982, 8.912], [6.945, 1.118, 12.352], [10.318, 6.406, 11.499], [7.103, 7.134, 5.594], [8.948, 5.449, 11.725], [1.957, 2.213, 5.259], [3.123, 6.173, 16.525], [1.336, 4.87, 5.775], [7.276, 7.475, 11.713], [0.844, 5.402, 10.65], [6.964, 1.797, 10.869], [2.948, 5.185, 13.045], [2.724, 1.284, 9.678], [5.12, 8.875, 12.113], [2.909, 0.677, 16.265], [7.95, 1.994, 13.293], [8.303, 7.062, 20.057], [1.232, 7.252, 22.247], [6.452, 9.634, 17.934], [8.254, 4.492, 19.962], [8.232, 5.887, 23.722], [9.982, 4.587, 23.351], [4.734, 2.003, 22.25], [4.734, 5.884, 23.719], [7.934, 3.043, 18.587], [8.354, 1.001, 15.856], [9.909, 10.251, 15.976], [9.939, 5.71, 19.653], [6.48, 9.836, 23.349], [6.485, 4.591, 23.349], [10.002, 9.612, 18.066], [8.163, 8.378, 18.262], [6.481, 8.364, 21.957], [1.238, 1.798, 19.976], [1.231, 2.002, 22.251], [0.883, 4.433, 19.036], [1.231, 8.692, 23.772], [8.23, 0.634, 23.726], [6.308, 0.425, 19.655], [9.936, 0.414, 19.693], [9.98, 9.838, 23.35], [2.983, 3.113, 21.965], [9.982, 3.114, 21.963], [8.229, 8.693, 23.769], [4.736, 3.444, 23.776], [1.045, 7.045, 20.02], [10.424, 9.834, 14.12], [5.481, 1.027, 13.041], [4.728, 1.759, 20.157], [4.729, 0.634, 23.721], [9.982, 8.363, 21.959], [2.982, 8.365, 21.959], [8.902, 4.478, 17.485], [8.232, 7.252, 22.244], [3.059, 0.515, 19.642], [2.856, 9.785, 17.815], [4.731, 7.252, 22.245], [2.983, 4.587, 23.352], [8.09, 1.765, 20.164], [1.233, 5.883, 23.72], [4.803, 6.667, 20.03], [6.568, 5.781, 19.595], [0.804, 8.47, 16.189], [1.263, 9.781, 19.826], [1.058, 2.706, 18.0], [6.501, 1.731, 17.908], [8.233, 3.444, 23.776], [8.16, 9.791, 19.768], [9.979, 5.835, 21.764], [3.202, 2.643, 15.322], [8.232, 2.001, 22.251], [9.948, 6.89, 17.889], [1.232, 3.441, 23.779], [2.975, 0.586, 21.765], [4.654, 9.768, 19.835], [2.982, 5.836, 21.765], [9.978, 0.585, 21.766], [1.183, 8.39, 18.335], [4.732, 8.692, 23.773], [6.479, 0.586, 21.765], [4.996, 3.078, 16.855], [6.056, 4.154, 18.413], [1.229, 0.633, 23.724], [6.484, 5.836, 21.762], [6.485, 3.114, 21.962], [2.981, 9.839, 23.35], [6.149, 3.932, 15.444], [2.91, 5.406, 19.603], [2.756, 9.884, 14.77], [2.101, 4.058, 14.503], [9.719, 1.934, 18.29], [9.98, 5.41, 16.282], [1.202, 8.387, 14.219], [6.708, 7.007, 18.053], [6.816, 6.516, 15.121], [4.099, 10.084, 13.212], [4.969, 6.69, 13.458], [4.944, 1.047, 16.106], [0.95, 1.1, 16.514], [2.655, 6.954, 17.87], [3.659, 4.721, 17.004], [3.247, 9.146, 9.943], [4.701, 8.183, 18.269], [0.527, 3.387, 13.549], [8.28, 8.946, 16.272], [6.734, 10.471, 16.124], [9.23, 3.411, 12.809], [3.064, 2.018, 18.002]]}, "structure_after_r2SCAN": {"cell_angstrom": [10.5, 10.5, 29.0], "elements": "O O O O O O O O O O Si O O Si O Si O Si Si Si O O Si O Si Si O O O O O O O O O Si Si Si Si O O O O Si Si Si Si O O O O O O Si O Si Si Si O Si Si O O O Si O O O O O O O Hf O O Hf O O O Hf Hf O Hf O Hf Hf Hf Hf O Hf O O Hf O O O Hf Hf Hf O O O O O O O O O O O O Hf Hf O Hf Hf O O O Hf O O Hf O O O O O Hf O O O O O O Hf O O Hf O O O O Hf O Ca O Zr O Zr Zr O O Zr O O O O O O Ca O O Zr Zr O", "tags": "0000001010011001100101110011100000010111111100110101001010111010101111111112112222111122112121221122222111122212112212111111212121221221221122221111111111111111111111", "positions_angstrom": [[5.554, 1.892, 6.197], [6.562, 4.452, 5.689], [10.26, 9.547, 7.635], [0.335, 1.472, 8.753], [4.855, 10.169, 7.562], [3.696, 0.195, 5.221], [-0.054, 7.094, 12.834], [0.95, 10.071, 5.308], [0.486, 4.101, 16.179], [6.982, 8.707, 7.663], [5.445, 3.518, 6.491], [2.608, 8.017, 12.924], [6.16, 9.33, 9.886], [2.313, 3.588, 6.125], [0.058, 5.784, 7.9], [3.42, 7.616, 9.567], [6.68, 4.955, 12.859], [0.138, 5.9, 6.286], [1.889, 1.726, 8.357], [7.175, 5.921, 11.634], [4.656, 7.613, 8.467], [10.002, 7.378, 10.042], [3.393, 6.662, 12.495], [7.962, 3.44, 9.186], [2.177, 0.62, 5.681], [10.296, 10.442, 8.963], [8.429, 4.833, 14.648], [2.566, 0.206, 11.984], [9.418, 2.566, 11.069], [8.821, 9.131, 5.604], [3.919, 3.954, 6.034], [5.776, 3.847, 8.081], [0.394, 7.495, 5.936], [2.238, 0.575, 7.29], [6.264, 9.827, 5.421], [6.447, 8.971, 11.426], [7.304, 8.705, 6.049], [2.322, 10.413, 10.438], [0.635, 6.416, 9.258], [1.481, 6.28, 15.235], [8.771, 0.544, 9.404], [6.499, 5.452, 10.248], [3.706, 6.707, 10.886], [6.788, 5.006, 14.526], [7.601, 5.665, 6.131], [6.919, 4.729, 8.885], [8.298, 2.039, 10.002], [5.386, 9.031, 14.757], [7.612, 5.646, 7.754], [3.982, 7.234, 15.847], [9.173, 5.46, 5.685], [7.379, 10.078, 12.157], [2.057, 3.175, 7.673], [10.387, 9.056, 6.092], [0.789, 9.895, 10.118], [5.102, 0.3, 6.077], [5.209, 7.422, 14.763], [5.566, 8.991, 8.427], [2.055, 7.076, 8.876], [6.86, 1.128, 12.356], [10.145, 6.458, 11.416], [7.103, 7.134, 5.594], [8.788, 5.48, 11.633], [1.957, 2.213, 5.259], [2.711, 6.331, 16.322], [1.336, 4.87, 5.775], [7.146, 7.512, 11.717], [0.744, 5.483, 10.633], [6.906, 1.769, 10.852], [2.747, 5.263, 12.993], [2.727, 1.305, 9.67], [4.984, 8.959, 12.054], [2.46, 0.748, 16.12], [7.836, 2.056, 13.261], [7.816, 7.185, 19.86], [0.724, 7.388, 22.051], [6.012, 9.755, 17.774], [7.748, 4.613, 19.777], [7.724, 6.022, 23.527], [9.474, 4.723, 23.156], [4.226, 2.139, 22.054], [4.226, 6.019, 23.523], [7.484, 3.191, 18.381], [7.981, 1.095, 15.728], [9.51, 10.308, 15.783], [9.442, 5.812, 19.458], [5.972, 9.971, 23.153], [5.977, 4.726, 23.154], [9.552, 9.724, 17.906], [7.703, 8.501, 18.102], [5.973, 8.499, 21.761], [0.762, 1.92, 19.79], [0.723, 2.137, 22.055], [0.42, 4.551, 18.884], [0.723, 8.828, 23.576], [7.722, 0.77, 23.53], [5.841, 0.571, 19.465], [9.467, 0.531, 19.508], [9.472, 9.973, 23.154], [2.475, 3.248, 21.77], [9.474, 3.249, 21.768], [7.721, 8.828, 23.573], [4.228, 3.579, 23.58], [0.564, 7.154, 19.84], [10.12, 9.889, 13.953], [5.424, 1.022, 13.107], [4.246, 1.903, 19.95], [4.221, 0.77, 23.526], [9.474, 8.498, 21.764], [2.474, 8.5, 21.764], [8.576, 4.634, 17.377], [7.724, 7.387, 22.049], [2.587, 0.64, 19.47], [2.389, 9.886, 17.678], [4.223, 7.387, 22.049], [2.475, 4.723, 23.156], [7.571, 1.913, 19.956], [0.725, 6.018, 23.524], [4.309, 6.791, 19.828], [6.068, 5.9, 19.395], [0.402, 8.582, 16.056], [0.784, 9.906, 19.672], [0.59, 2.819, 17.835], [6.06, 1.854, 17.69], [7.725, 3.58, 23.58], [7.698, 9.921, 19.603], [9.471, 5.97, 21.568], [2.894, 2.663, 15.164], [7.724, 2.136, 22.056], [9.514, 7.037, 17.722], [0.723, 3.577, 23.584], [2.466, 0.721, 21.569], [4.189, 9.907, 19.666], [2.474, 5.972, 21.57], [9.47, 0.721, 21.571], [0.726, 8.502, 18.186], [4.224, 8.827, 23.577], [5.971, 0.721, 21.57], [4.578, 3.124, 16.632], [5.571, 4.28, 18.199], [0.721, 0.768, 23.528], [5.976, 5.971, 21.566], [5.977, 3.25, 21.767], [2.472, 9.974, 23.154], [5.859, 3.921, 15.29], [2.414, 5.535, 19.448], [2.458, 9.917, 14.66], [1.877, 4.192, 14.454], [9.252, 2.061, 18.125], [9.671, 5.569, 16.148], [0.935, 8.464, 14.102], [6.238, 7.132, 17.869], [6.516, 6.51, 15.104], [3.969, 10.111, 13.232], [4.775, 6.741, 13.37], [4.507, 1.048, 15.95], [0.508, 1.211, 16.329], [2.226, 7.038, 17.692], [3.222, 4.816, 16.568], [3.243, 9.19, 9.898], [4.238, 8.332, 18.104], [0.325, 3.521, 13.501], [7.866, 9.043, 16.103], [6.349, 10.59, 15.965], [9.068, 3.477, 12.732], [2.6, 2.135, 17.823]]}, "run_times": ["melt and quench of 2 cells with the learned potential PET-MAD, 64 runs (166 atoms): 1,982 to 6,646 s each on 4 vCPUs (AMD EPYC, Intel Xeon).", "r²SCAN relaxation, 126 runs (166 atoms): 110 to 870 s each on 16 vCPUs (AMD EPYC, Intel Xeon).", "HSE06 single point, 4 runs (166 atoms): 451 to 991 s each on 16 vCPUs (AMD EPYC, Intel Xeon)."]}